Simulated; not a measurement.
{"formula": "CaO", "space_group": "Fm-3m", "property": "the gap and the moments in a hybrid functional", "method": {"name": "a hybrid functional, starting from the crystal as relaxed in r²SCAN", "program": "dft", "settings": {"hybrid": "B3LYP"}, "run_in": "B3LYP", "as_run": ["The DFT code calculated the crystal as relaxed in r²SCAN, with no atom moved, in B3LYP, which has 20% exact exchange at every range, with parameters fitted to molecules."], "in_general": "Bands and any moments are made self-consistent in the hybrid from the ground state's magnetic order, with atoms held and without spin–orbit coupling. The less a crystal screens, the more exact exchange it needs. In our tests against 125 nonmagnetic solids' measured gaps, HSE06 was mostly nearer where PBE0 gave under 5 eV, which averaged 0.5 too wide. PBE0 was nearer above. Beyond 6.5 eV both fell short. The DFT code gives the levels and the moments, and our own scripts find the band edges among them."}, "notes": ["The DFT code calculated the crystal as relaxed in r²SCAN, with no atom moved, in B3LYP, which has 20% exact exchange at every range, with parameters fitted to molecules."], "values": {"band_gap_by_B3LYP_in_eV": 5.67}, "structure": {"cell": {"a": 4.795}, "sites": [["Ca", "4a", 0, 0, 0], ["O", "4b", 0.5, 0.5, 0.5]], "relaxed_in": "r²SCAN", "starting_structure": "a measured one from the Crystallography Open Database"}, "notes_on_the_results": {"notes": ["Band gap (B3LYP): 5.67 eV, indirect, from Γ to X. The least direct gap is 6.08 eV, at X. r²SCAN's own gap is 4.20 eV, and its least direct gap is 4.57 eV."]}, "run_times": {"this_calculation": ["B3LYP single point (2 atoms, 6×6×6 k-mesh): 2 s on 16 vCPUs (Intel Xeon)."]}}